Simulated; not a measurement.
{"material": "amorphous Ge₃₆S₃₆Te₂₈", "family": "selector and phase-change alloys", "design": {"base": "Te", "second": "Ge", "second_percent": 36, "third": "S", "third_percent": 36, "fourth": null, "fourth_percent": 0}, "nominal_atomic_percent": {"Ge": 36.0, "S": 36.0, "Te": 28.0}, "method": "One cell of this glass, which learned potentials quenched from the melt and DFT then relaxed. One cell's values scatter about the glass's. The melts were cooled under a load, which was chosen to bring six trial glasses near their measured densities. So fast a quench leaves more disorder than a real glass has, and the composition may really crystallise or unmix. VASP then calculated the cells in r²SCAN+rVV10 at one k-point, without spin. A cell counts as relaxed if no force is over 0.15 eV/Å. A learned potential proposes how the ions follow a strain or a field, and directions in which it slides are pinned. That can leave one cell's modulus a fifth too high. The moduli are Voigt's averages, an upper bound. Neighbours are counted within 0.4 Å of the sum of their covalent radii but not across four-membered rings, and their means are over the atoms. The mean bond length averages each kind of bond's median. The formation energy is from the elements' crystals and molecules, whose runs had their own cutoff and k-meshes, with no correction. The electrons' responses are plain r²SCAN's. The spectrum is of independent electrons on a finer mesh, with the empty bands raised by HSE06's shift. Tauc's line is fitted where α is 100,000 to 400,000 per cm. The index is at 1550 nm, from that spectrum alone. The index leaves out the defects' absorption, below the Tauc gap or under 0.25 eV in r²SCAN. A nearly gapless cell's index can be a fifth from the others'.", "check_against_measurements": {"summary": "Against measurements on chalcogenide films and glasses, this method's mean error, and its root-mean-square error in a change, were: density 3% low and 4% (32 cases, and 1 with no value); Young's modulus 14% low and 20% (32 cases); index 7% high and 11% (18 cases); dielectric constant κ 4% high and 24% (8 cases, and 2 with no value); Tauc gap 22% low and 29% (27 cases). Over amorphous materials of all sorts, they were 1% high and 2% for 50 bond lengths, and 1% high and 13% for 53 coordination numbers. Between like materials the Tauc gap did no better than predicting no change. There were too few cases to judge dielectric constant κ. No formation energy or thermal conductivity was compared.", "properties": {"density": {"bar": "met", "least_change_taken_as_resolved": "10%"}, "Young's modulus": {"bar": "missed, with an error in a change of 20%, against a bar of 13% and 44% for predicting no change", "least_change_taken_as_resolved": "22%"}, "refractive index": {"bar": "missed, with an error in a change of 11%, against a bar of 3.5% and 22% for predicting no change", "least_change_taken_as_resolved": "13%"}, "mean bond length": {"bar": "missed, with an error in a change of 2.7% among films, against a bar of 2% and 22% for predicting no change", "least_change_taken_as_resolved": "4%"}, "mean coordination number": {"bar": "missed, with an error in a change of 13% (15% among films), against a bar of 10% and 69% for predicting no change", "least_change_taken_as_resolved": "17%"}}, "failed": {"Tauc gap, between like materials": "an error in a change of 29%, against a bar of 9% and 24% for predicting no change"}}, "atoms_in_the_cell": {"Ge": 36, "S": 36, "Te": 28}, "density_g_per_cm3": 4.267, "youngs_modulus_gpa": 26.651, "mean_coordination": 2.74, "mean_bond_length_angstrom": 2.442, "formation_energy_ev_per_atom": -0.133, "static_dielectric_constant": 14.22, "refractive_index": 3.071, "tauc_gap_ev": 0.979, "bulk_modulus_gpa": 18.804, "shear_modulus_gpa": 10.544, "electronic_dielectric_constant": 8.782, "hse06_gap_between_levels_at_gamma_ev": 1.087, "failures": [], "structure_from_the_learned_potential": {"cubic_cell_side_angstrom": 14.196, "positions_angstrom": {"Ge": [[1.716, 5.692, 7.714], [10.603, 1.791, 4.441], [8.661, 13.353, 7.157], [5.076, 0.215, 7.625], [3.104, 4.34, 12.94], [8.497, 3.217, 3.122], [12.86, 0.054, 6.173], [5.416, 11.931, 4.465], [7.907, 11.843, 0.567], [4.014, 7.138, 5.562], [8.936, 10.759, 4.081], [8.462, 7.923, 11.168], [4.986, 4.176, 7.736], [12.289, 2.247, 7.088], [6.693, 3.997, 0.122], [12.419, 10.83, 6.922], [6.84, 7.528, 14.161], [7.257, 6.795, 7.775], [9.909, 6.121, 1.38], [10.276, 5.137, 11.609], [3.191, 11.556, 9.082], [10.929, 0.541, 10.236], [0.2, 4.569, 0.65], [9.808, 4.531, 8.245], [13.047, 4.721, 9.369], [1.758, 5.031, 4.05], [2.147, 9.611, 12.103], [12.217, 9.496, 3.651], [9.683, 13.268, 13.382], [5.853, 10.367, 11.95], [12.196, 6.841, 2.407], [2.089, 7.636, 13.883], [2.4, 13.411, 6.108], [13.103, 12.649, 13.986], [0.726, 1.461, 13.487], [2.307, 12.448, 0.792]], "S": [[13.694, 5.11, 2.766], [6.978, 6.588, 12.119], [2.818, 11.674, 12.887], [11.125, 13.861, 4.81], [0.56, 6.114, 9.626], [2.886, 3.88, 8.381], [2.425, 4.262, 0.92], [5.685, 5.887, 9.025], [8.535, 2.288, 5.144], [12.063, 3.318, 5.162], [13.33, 2.618, 0.4], [11.417, 13.828, 0.572], [8.426, 5.258, 6.647], [9.124, 13.531, 9.39], [5.906, 5.86, 1.101], [10.309, 2.182, 2.282], [0.428, 5.45, 5.973], [12.136, 3.97, 11.273], [11.593, 5.83, 8.102], [12.952, 12.811, 7.851], [2.948, 7.54, 7.509], [13.327, 8.712, 1.884], [8.894, 5.401, 3.285], [10.628, 10.709, 2.659], [13.484, 10.772, 4.942], [0.197, 12.104, 1.506], [14.077, 13.91, 12.389], [11.538, 7.548, 4.48], [10.274, 2.338, 8.106], [8.668, 4.622, 10.168], [8.089, 10.003, 11.772], [10.553, 7.334, 11.789], [8.834, 8.099, 0.922], [8.533, 8.174, 8.938], [3.313, 6.424, 12.292], [13.891, 2.861, 8.465]], "Te": [[4.58, 0.309, 4.997], [0.656, 0.285, 4.574], [9.023, 1.31, 12.117], [2.667, 0.818, 0.892], [2.578, 10.874, 6.498], [1.58, 2.836, 11.469], [4.235, 9.106, 10.356], [7.466, 8.552, 3.735], [7.755, 12.919, 3.185], [6.25, 12.168, 8.034], [12.295, 10.412, 13.068], [6.323, 2.369, 2.087], [10.801, 11.934, 11.273], [6.445, 2.179, 8.554], [4.932, 4.718, 5.197], [6.131, 12.939, 11.562], [5.318, 3.1, 12.35], [13.825, 6.497, 13.288], [0.66, 10.967, 10.221], [6.13, 8.713, 6.215], [5.256, 9.551, 0.175], [2.663, 7.562, 3.475], [2.598, 0.296, 8.483], [9.707, 10.712, 6.634], [3.323, 11.258, 2.865], [13.367, 9.147, 8.678], [5.928, 13.521, 0.031], [9.541, 4.004, 13.901]]}}, "structure_relaxed_by_dft": {"cubic_cell_side_angstrom": 14.19, "positions_angstrom": {"Ge": [[1.724, 5.733, 7.646], [10.339, 1.594, 4.372], [8.769, 13.2, 7.076], [5.093, 0.261, 7.697], [3.207, 4.351, 12.824], [8.072, 2.962, 3.264], [12.757, 0.081, 6.13], [5.312, 11.796, 4.685], [7.919, 11.779, 0.644], [4.074, 7.226, 5.632], [8.983, 10.48, 4.04], [8.482, 7.883, 11.402], [5.011, 4.272, 7.782], [12.153, 2.307, 6.928], [6.518, 4.54, 0.592], [12.466, 10.807, 6.821], [6.566, 7.742, 0.126], [7.211, 6.924, 7.933], [8.933, 5.455, 1.025], [10.32, 4.94, 11.642], [3.25, 11.541, 9.097], [11.431, 0.265, 10.069], [0.327, 4.562, 0.704], [9.783, 4.656, 8.217], [13.054, 4.758, 9.208], [1.769, 5.107, 4.084], [2.257, 9.616, 12.122], [12.277, 9.426, 3.538], [9.7, 13.102, 13.165], [6.06, 10.538, 12.0], [12.169, 6.823, 2.068], [2.198, 7.573, 13.824], [2.322, 13.423, 6.166], [13.114, 12.694, 13.917], [0.825, 1.493, 13.415], [2.302, 12.497, 0.771]], "S": [[13.873, 5.141, 2.782], [6.864, 6.691, 12.328], [2.759, 11.762, 12.811], [11.088, 13.717, 4.736], [0.592, 6.105, 9.565], [2.878, 3.867, 8.234], [2.557, 4.238, 0.817], [5.673, 5.921, 9.168], [8.356, 2.098, 5.32], [11.855, 3.18, 4.884], [13.46, 2.604, 0.398], [11.344, 13.781, 0.454], [8.407, 5.495, 6.673], [9.402, 13.533, 9.261], [5.213, 6.329, 1.169], [9.656, 1.677, 2.264], [0.373, 5.616, 5.937], [12.266, 3.971, 11.125], [11.587, 5.924, 8.011], [12.946, 12.798, 7.79], [3.022, 7.539, 7.619], [13.53, 8.754, 1.855], [8.861, 5.032, 3.272], [10.623, 10.665, 2.58], [13.447, 10.856, 4.834], [0.189, 12.311, 1.507], [14.087, 13.967, 12.311], [11.518, 7.55, 4.34], [10.247, 2.455, 8.098], [8.664, 4.7, 10.148], [8.282, 9.987, 12.099], [10.53, 7.166, 11.996], [8.561, 7.867, 1.208], [8.363, 8.346, 9.204], [3.283, 6.433, 12.09], [13.874, 2.945, 8.161]], "Te": [[4.552, 0.232, 5.06], [0.65, 0.457, 4.65], [9.347, 1.228, 11.692], [2.829, 0.827, 0.741], [2.51, 10.88, 6.495], [1.67, 2.832, 11.371], [4.478, 9.159, 10.47], [7.489, 8.318, 3.666], [7.635, 12.645, 3.42], [6.307, 12.193, 8.132], [12.444, 10.383, 13.031], [5.727, 2.705, 2.336], [11.019, 11.812, 11.061], [6.402, 2.252, 8.677], [5.067, 4.841, 5.251], [6.289, 13.103, 11.596], [5.559, 3.325, 12.635], [13.904, 6.496, 13.321], [0.721, 10.883, 10.171], [6.144, 8.795, 6.315], [5.327, 10.006, 0.291], [2.626, 7.742, 3.629], [2.592, 0.223, 8.587], [9.781, 10.47, 6.617], [3.205, 11.338, 2.946], [13.467, 9.09, 8.541], [6.304, 13.812, 0.093], [9.899, 3.299, 13.61]]}}, "run_times": ["melt and quench on a learned NEP in LAMMPS, and an anneal on PET-MAD-S 1.6, 6 runs (100 atoms): 1,160 to 1,231 s each on 4 vCPUs (AMD EPYC).", "r²SCAN+rVV10 relaxation in VASP, 6 runs (100 atoms): 561 to 2,562 s each on 16 vCPUs (AMD EPYC).", "r²SCAN response to a field in VASP, 4 runs (100 atoms): 1,311 to 2,131 s each on 16 vCPUs (AMD EPYC, Intel Xeon).", "r²SCAN+rVV10 force constants in VASP, 4 runs (100 atoms): 567 to 896 s each on 16 vCPUs (AMD EPYC, Intel Xeon).", "r²SCAN+rVV10 elastic constants in VASP, 6 runs (100 atoms): 937 to 2,068 s each on 16 vCPUs (AMD EPYC).", "HSE06 levels in VASP, 4 runs (100 atoms): 150 to 265 s each on 16 vCPUs (AMD EPYC, Intel Xeon).", "r²SCAN optical spectrum in VASP, 4 runs (100 atoms): 489 to 1,478 s each on 16 vCPUs (AMD EPYC)."]}